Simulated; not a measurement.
{"material": "amorphous SiO₂/largely crystalline HfO₂ with an oxide layer of 75% Ta and 25% Nb", "family": "dipole layers between amorphous silica and largely crystalline hafnia", "design": {"dopant": "Ta", "codopant": "Nb", "share": 25}, "added_cations_1e14_per_cm2": {"Nb": 1.81, "Ta": 5.44}, "method": "Learned potentials made this structure. NEP89 quenched the two films, and PET-MAD relaxed them, and then, with every mass set to 25 u, melted the middle of the stack at 5000 K, held it at 3200 K for 4.5 ps, cooled it to 1400 K in 9 ps and then to 100 K, and relaxed it. r²SCAN at 500 eV (PAW, Γ point, dipole correction) then relaxed it for up to 12 steps, towards 0.12 eV/Å. Atoms tagged 0 stayed where the potentials put them, and those tagged 2 moved as one body. The undoped stacks' and crystalline oxides' values were calculated beforehand in the DFT code, with the same PAW files. A threshold shift is the vacuum step of a blank, which is the same stack with a layer of HfO₂, less this stack's.", "check_against_measurements": "This method missed its check: for six elements, differences between mean shifts were 0.32 V off, where 0.25 was allowed and predicting no change gives 0.44. That supports a large change's direction, and not its size. The other quantities are unchecked. No measured shift was compared for Nb.", "limits": "There is no silicon channel, gate metal or fixed charge, and the layer was put at the interface by hand. The potentials have no explicit long-range electrostatics. PET-MAD's energies favour large dipoles more than r²SCAN's do, so it probably exaggerates differences between layers. The slab's free faces can set its gap. The melt's height is fixed by an assumed volume for each oxide, which the added thickness mostly repeats.", "note": "This is one small glass. Its step scatters from glass to glass by 0.6 to 1.2 V, depending on the layer, so only the mean of many is a prediction. A state's shares are as the DFT code divides it among the atoms, and another division would give other shares.", "zero_of_the_shifts": "The blank only adds HfO₂ to HfO₂, which should shift nothing, yet its vacuum step lies 0.26 ± 0.05 V from that of the stack with no layer, for an unknown cause. So the zero of these shifts is unsure by about that much, and those from the blank were mostly more negative than the measured ones. This layer's mean shift is negative from the blank and positive from the stack with no layer, so the calculation doesn't show which way it moves a threshold.", "threshold_shift_of_all_cells_V": {"mean": -0.196, "standard_error": 0.076, "cells": 127, "mean_from_the_stack_with_no_layer": 0.067}, "r2SCAN": {"vacuum_step_hafnia_less_silica_eV": -2.562, "slab_gap_eV": 3.299, "highest_filled_state_shares": {"O": 0.96, "Si": 0.01, "Hf": 0.02, "Ta": 0.02, "Nb": 0.0}, "lowest_empty_state_shares": {"O": 0.34, "Si": 0.0, "Hf": 0.07, "Ta": 0.02, "Nb": 0.58}, "threshold_shift_V": 0.177, "largest_force_left_eV_per_angstrom": 0.127, "dopants": {"Nb": {"effective_coordination_number": 5.21, "oxygen_bond_angstrom": 1.95, "share_of_its_oxygens_on_Si": 0.1, "share_of_its_oxygens_on_Hf": 0.7}, "Ta": {"effective_coordination_number": 5.0, "oxygen_bond_angstrom": 1.928, "share_of_its_oxygens_on_Si": 0.39, "share_of_its_oxygens_on_Hf": 0.5}}, "Si_O_Si_bridges": 40, "oxygens_on_one_Si": 16, "O_O_bonds": 0}, "structure_from_the_learned_potentials": {"cell_angstrom": [10.5, 10.5, 30.0], "elements": "O Si Si Si O O O Si O O O Si Si O Si O Si Si Si O Si O O Si O O O Si Si O O O O O Si O O Si O O Si O O O O Si O O Si O O O O Si O Si O O O Si Si O O Si O O O O O O O O Hf O O Hf O O O O Hf O O Hf Hf O Hf O O O Hf O Hf O O O O O Hf O Hf O O O Hf O O Hf O O Hf Hf O O Hf O O O O Hf Hf O O O O Hf O Hf O O Hf O O O Hf O O O Hf O Hf O O Hf O O O Ta O Ta O O Ta O Nb Ta O O O Nb O O O Ta O O O Ta O O O O", "tags": "1110001111100100011011100101100111000101100000110010101100000111001000012121221112122112221111122121211122121111212222112211112222121122222211211111111111111111111111111111", "positions_angstrom": [[2.816, 2.875, 15.117], [4.038, 4.515, 11.433], [6.367, 7.404, 9.311], [1.159, 3.825, 6.104], [6.919, 7.622, 6.12], [6.469, 1.469, 6.341], [10.166, 3.927, 9.925], [9.538, 2.62, 10.709], [8.502, 0.927, 13.777], [7.432, 0.053, 11.497], [5.479, 8.534, 10.067], [8.874, 3.632, 6.429], [10.361, 4.846, 8.605], [3.811, 10.026, 11.457], [3.841, 4.795, 5.908], [1.033, 4.197, 7.691], [7.846, 0.888, 7.018], [7.204, 0.979, 10.138], [4.643, 9.94, 10.075], [4.77, 3.497, 5.509], [6.727, 5.428, 11.713], [10.084, 1.155, 10.226], [1.237, 9.309, 17.613], [8.081, 8.376, 7.003], [1.217, 0.791, 8.341], [5.872, 9.185, 17.09], [1.856, 8.238, 7.521], [2.326, 10.302, 12.093], [0.523, 10.48, 9.584], [8.982, 2.022, 6.723], [10.392, 9.069, 8.973], [5.63, 4.233, 11.622], [6.203, 6.442, 12.874], [8.102, 4.738, 12.121], [2.26, 1.358, 7.238], [3.602, 4.779, 7.507], [3.718, 9.927, 8.731], [7.7, 10.203, 13.069], [2.317, 4.683, 5.315], [7.916, 2.414, 10.505], [4.1, 0.683, 17.273], [7.567, 8.204, 8.563], [1.594, 2.268, 6.089], [10.159, 4.002, 5.478], [4.715, 6.122, 5.586], [6.066, 3.047, 6.392], [2.029, 9.623, 13.535], [5.593, 0.773, 9.961], [0.318, 7.854, 7.997], [0.245, 6.421, 8.771], [1.359, 9.891, 10.841], [8.157, 9.908, 6.462], [2.341, 3.992, 18.893], [4.162, 3.597, 8.449], [9.995, 2.956, 12.246], [4.598, 6.684, 13.084], [7.372, 3.883, 5.868], [3.384, 2.216, 8.05], [7.768, 0.681, 8.604], [3.17, 9.232, 7.355], [5.41, 7.195, 6.596], [3.77, 4.053, 9.919], [6.89, 6.285, 10.341], [9.617, 0.933, 14.969], [5.585, 6.609, 8.111], [2.811, 0.039, 6.462], [2.103, 1.378, 12.336], [9.612, 7.793, 6.876], [8.996, 4.578, 7.752], [4.389, 8.449, 6.664], [5.712, 3.369, 7.964], [3.87, 6.137, 11.715], [4.301, 0.017, 24.256], [9.869, 5.274, 17.864], [5.773, 0.018, 22.871], [3.256, 0.134, 20.589], [3.008, 8.775, 24.628], [8.293, 7.016, 22.677], [10.176, 9.886, 15.221], [7.059, 8.705, 21.008], [8.893, 3.438, 17.014], [8.296, 3.517, 22.678], [9.64, 8.648, 20.997], [4.301, 3.518, 24.259], [6.885, 5.27, 23.162], [4.335, 8.787, 20.721], [8.371, 6.591, 17.402], [5.768, 7.019, 22.869], [0.202, 1.767, 24.679], [0.201, 8.769, 24.681], [6.21, 1.814, 19.172], [0.446, 3.134, 16.99], [8.544, 3.669, 20.602], [7.552, 1.795, 21.026], [1.858, 5.154, 21.061], [3.048, 0.019, 22.67], [5.449, 8.766, 24.684], [1.79, 9.039, 20.717], [9.553, 3.517, 24.259], [4.327, 5.424, 20.617], [1.634, 5.272, 23.157], [6.976, 10.413, 19.217], [1.404, 6.928, 19.292], [2.126, 1.791, 20.995], [1.638, 1.77, 23.156], [0.517, 7.021, 22.866], [6.989, 7.115, 18.909], [6.888, 1.768, 23.164], [2.878, 1.71, 17.556], [9.393, 7.77, 18.713], [5.643, 8.802, 19.09], [8.385, 7.126, 20.583], [5.773, 3.519, 22.872], [3.327, 7.989, 16.07], [1.637, 8.77, 23.154], [0.522, 0.02, 22.865], [0.199, 5.269, 24.682], [5.446, 5.269, 24.685], [7.18, 5.222, 20.845], [3.466, 3.464, 20.573], [9.551, 7.018, 24.258], [8.299, 0.012, 22.678], [7.928, 2.876, 18.786], [7.306, 4.944, 17.496], [5.482, 1.501, 17.357], [8.444, 10.33, 20.604], [3.046, 3.52, 22.675], [9.556, 0.016, 24.258], [8.259, 5.27, 24.632], [8.262, 1.77, 24.633], [1.806, 9.297, 15.531], [3.006, 5.274, 24.628], [4.385, 7.128, 18.75], [4.642, 4.896, 17.207], [6.886, 8.768, 23.162], [3.041, 7.028, 22.672], [0.52, 3.52, 22.866], [3.009, 1.771, 24.627], [4.298, 7.02, 24.257], [5.449, 1.768, 24.684], [3.148, 7.06, 20.446], [5.19, 3.537, 19.393], [8.259, 8.768, 24.635], [5.614, 5.42, 18.876], [4.043, 10.229, 18.649], [9.691, 5.548, 20.637], [8.894, 1.611, 16.256], [1.792, 2.816, 13.538], [5.661, 7.066, 15.753], [9.484, 4.51, 13.425], [0.84, 4.448, 13.8], [9.652, 6.4, 13.356], [9.653, 7.973, 14.372], [8.761, 4.202, 15.109], [0.674, 4.994, 19.436], [5.237, 8.875, 15.33], [8.454, 7.524, 15.683], [3.992, 5.645, 14.233], [6.494, 9.772, 14.128], [2.206, 3.411, 16.885], [10.367, 3.337, 19.852], [2.205, 5.275, 16.45], [0.444, 1.747, 14.526], [3.886, 6.15, 16.022], [4.675, 1.561, 20.626], [0.856, 7.635, 15.087], [10.032, 0.05, 19.42], [0.434, 8.879, 19.232], [3.802, 10.385, 15.86], [4.409, 8.17, 13.63], [8.752, 8.964, 13.032], [3.064, 3.728, 12.418]]}, "structure_after_r2SCAN": {"cell_angstrom": [10.5, 10.5, 30.0], "elements": "O Si Si Si O O O Si O O O Si Si O Si O Si Si Si O Si O O Si O O O Si Si O O O O O Si O O Si O O Si O O O O Si O O Si O O O O Si O Si O O O Si Si O O Si O O O O O O O O Hf O O Hf O O O O Hf O O Hf Hf O Hf O O O Hf O Hf O O O O O Hf O Hf O O O Hf O O Hf O O Hf Hf O O Hf O O O O Hf Hf O O O O Hf O Hf O O Hf O O O Hf O O O Hf O Hf O O Hf O O O Ta O Ta O O Ta O Nb Ta O O O Nb O O O Ta O O O Ta O O O O", "tags": "1110001111100100011011100101100111000101100000110010101100000111001000012121221112122112221111122121211122121111212222112211112222121122222211211111111111111111111111111111", "positions_angstrom": [[3.28, 2.784, 15.044], [4.362, 4.456, 11.392], [6.385, 7.409, 9.286], [1.159, 3.825, 6.104], [6.919, 7.622, 6.12], [6.469, 1.469, 6.341], [10.192, 3.929, 9.931], [9.541, 2.604, 10.662], [8.877, 0.843, 13.641], [7.637, 0.012, 11.393], [5.49, 8.513, 10.057], [8.874, 3.632, 6.429], [10.361, 4.846, 8.605], [3.893, 10.031, 11.407], [3.841, 4.795, 5.908], [1.033, 4.197, 7.691], [7.846, 0.888, 7.018], [7.256, 0.979, 10.117], [4.698, 9.933, 10.025], [4.77, 3.497, 5.509], [6.955, 5.528, 11.655], [10.091, 1.14, 10.212], [1.776, 9.427, 17.432], [8.081, 8.376, 7.003], [1.217, 0.791, 8.341], [6.426, 9.173, 16.824], [1.856, 8.238, 7.521], [2.414, 10.372, 11.944], [0.523, 10.472, 9.557], [8.982, 2.022, 6.723], [10.392, 9.069, 8.973], [5.965, 4.277, 11.421], [6.331, 6.456, 12.827], [8.369, 4.99, 12.134], [2.26, 1.358, 7.238], [3.602, 4.779, 7.507], [3.718, 9.927, 8.731], [8.098, 10.133, 12.895], [2.317, 4.683, 5.315], [7.924, 2.435, 10.465], [4.657, 0.702, 17.058], [7.567, 8.204, 8.563], [1.594, 2.268, 6.089], [10.159, 4.002, 5.478], [4.715, 6.122, 5.586], [6.066, 3.047, 6.392], [2.202, 9.766, 13.419], [5.65, 0.76, 9.984], [0.318, 7.854, 7.997], [0.245, 6.421, 8.771], [1.403, 9.878, 10.783], [8.157, 9.908, 6.462], [2.95, 3.982, 18.739], [4.162, 3.597, 8.449], [9.933, 2.92, 12.204], [4.734, 6.692, 13.036], [7.372, 3.883, 5.868], [3.384, 2.216, 8.05], [7.768, 0.681, 8.604], [3.17, 9.232, 7.355], [5.41, 7.195, 6.596], [3.843, 4.018, 9.945], [7.065, 6.375, 10.296], [10.023, 0.894, 14.797], [5.585, 6.609, 8.111], [2.811, 0.039, 6.462], [2.203, 1.478, 12.029], [9.612, 7.793, 6.876], [8.996, 4.578, 7.752], [4.389, 8.449, 6.664], [5.712, 3.369, 7.964], [4.028, 6.045, 11.702], [4.965, 0.036, 23.979], [10.417, 5.292, 17.627], [6.437, 0.037, 22.594], [3.861, 0.136, 20.294], [3.672, 8.793, 24.351], [8.958, 7.035, 22.399], [10.56, 9.859, 15.098], [7.684, 8.714, 20.739], [9.47, 3.449, 16.775], [8.961, 3.536, 22.4], [10.253, 8.647, 20.728], [4.965, 3.536, 23.981], [7.549, 5.289, 22.885], [4.946, 8.765, 20.432], [8.949, 6.596, 17.113], [6.432, 7.037, 22.591], [0.866, 1.786, 24.402], [0.866, 8.788, 24.404], [6.839, 1.814, 18.892], [1.004, 3.081, 16.887], [9.172, 3.701, 20.34], [8.171, 1.805, 20.755], [2.478, 5.227, 20.796], [3.712, 0.037, 22.393], [6.113, 8.785, 24.407], [2.4, 9.043, 20.48], [10.217, 3.536, 23.982], [4.951, 5.446, 20.333], [2.299, 5.291, 22.88], [7.578, 10.407, 18.938], [1.99, 6.957, 19.02], [2.768, 1.799, 20.742], [2.302, 1.788, 22.878], [1.181, 7.04, 22.589], [7.565, 7.116, 18.634], [7.552, 1.786, 22.887], [3.487, 1.73, 17.516], [9.96, 7.808, 18.423], [6.245, 8.796, 18.808], [8.981, 7.128, 20.296], [6.437, 3.537, 22.594], [3.762, 8.072, 16.042], [2.301, 8.789, 22.877], [1.186, 0.038, 22.588], [0.864, 5.288, 24.404], [6.11, 5.288, 24.407], [7.824, 5.261, 20.613], [4.125, 3.452, 20.324], [10.215, 7.037, 23.981], [8.963, 0.03, 22.401], [8.539, 2.915, 18.547], [7.847, 4.969, 17.238], [6.051, 1.502, 17.109], [9.042, 10.35, 20.332], [3.71, 3.539, 22.397], [10.22, 0.034, 23.98], [8.924, 5.289, 24.355], [8.926, 1.789, 24.356], [2.241, 9.328, 15.405], [3.67, 5.293, 24.35], [4.936, 7.103, 18.402], [5.081, 4.799, 17.013], [7.551, 8.787, 22.884], [3.706, 7.046, 22.395], [1.185, 3.539, 22.589], [3.674, 1.79, 24.35], [4.962, 7.039, 23.98], [6.114, 1.786, 24.407], [3.748, 7.053, 20.16], [5.869, 3.544, 19.195], [8.924, 8.786, 24.357], [6.198, 5.403, 18.56], [4.633, 10.182, 18.38], [10.324, 5.589, 20.354], [9.332, 1.63, 16.068], [2.256, 2.749, 13.424], [6.019, 7.029, 15.56], [9.887, 4.578, 13.192], [1.311, 4.333, 13.346], [10.333, 6.443, 13.063], [10.191, 7.984, 14.113], [9.351, 4.324, 14.944], [1.281, 5.014, 19.144], [5.642, 8.855, 15.13], [8.947, 7.434, 15.346], [4.13, 5.73, 14.24], [6.899, 9.646, 13.916], [2.77, 3.388, 16.752], [11.003, 3.367, 19.654], [2.591, 5.292, 16.498], [0.849, 1.729, 14.38], [4.258, 6.217, 16.031], [5.304, 1.529, 20.329], [1.347, 7.654, 14.979], [10.636, 0.094, 19.21], [0.998, 8.887, 19.028], [4.304, 10.438, 15.643], [4.588, 8.208, 13.534], [9.201, 8.945, 12.795], [3.738, 3.506, 12.501]]}, "run_times": ["melt and quench of 2 cells with the learned potential PET-MAD, 64 runs (172 atoms): 3,466 to 6,627 s each on 4 vCPUs (AMD EPYC, Intel Xeon).", "r²SCAN relaxation, 128 runs (172 atoms): 137 to 808 s each on 16 vCPUs (AMD EPYC, Intel Xeon).", "HSE06 single point, 4 runs (172 atoms): 474 to 618 s each on 16 vCPUs (AMD EPYC)."]}